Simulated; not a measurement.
{"formula": "Tl3AsCl6", "space_group": "P2_1/c", "property": "relaxed structure and formation energy", "method": {"name": "r²SCAN+rVV10", "program": "our DFT code"}, "notes": ["A learned potential took the relaxation's first steps, and DFT finished it. No distortion of lower symmetry was looked for, except any that an order of spins or orbitals brings, so the crystal may be unstable against one.", "The values with spin–orbit coupling rest on a further run, with no atom moved. All the others leave it out. In our tests on six compounds, our DFT code and VASP differed by 0.01 eV per atom on average in the coupling's effect on the formation energy.", "The hull is built from a list of measured and predicted phases of these elements, in the same method. Most of those were relaxed by a learned potential and then loosely by DFT, which in a few left the potential's cell as it was.", "Without spin–orbit coupling, which lowers free atoms of Tl, Pb, Bi and Po, the cohesive energy is too high.", "A label such as Tl1 counts that element's sites, in the structure's order.", "The formation energy is relative to hcp Tl, grey As and Cl₂ molecules.", "Without spin–orbit coupling, the gap in r²SCAN+rVV10 of a halide of Tl or Pb is typically about 10% too narrow.", "With spin–orbit coupling a gap in r²SCAN+rVV10 is usually too narrow, so it needn't be nearer the real one than the gap without."], "values": {"formation_energy_eV_per_atom": -1.063, "energy_above_hull_meV_per_atom": 34, "cohesive_energy_eV_per_atom": 2.86, "band_gap_eV": 2.41, "gap_is_direct": false, "least_direct_gap_eV": 2.45, "density_g_per_cm3": 5.18, "volume_Å3_per_atom": 28.88, "magnetic_order": "none", "formation_energy_with_spin_orbit_eV_per_atom": -1.008, "band_gap_with_spin_orbit_eV": 2.16, "least_direct_gap_with_spin_orbit_eV": 2.16, "dimensions_of_bonding": 3, "is_polar": false, "nearest_neighbours_Å": {"As–Cl": 2.5, "Tl–Cl": 3.06}, "neighbours": {"Tl1": "6 Cl (2 at 3.06, 2 at 3.11 and 2 at 3.12 Å) [TlCl₆ octahedron, angles 78 to 102°]", "Tl2": "7 Cl at 3.11 to 3.44 Å [1 more Cl at 3.80 Å]", "As": "6 Cl (2 at 2.50 and 4 at 2.51 Å) [AsCl₆ octahedron]", "Cl1": "1 As at 2.51 Å and 4 Tl at 3.12 to 3.44 Å", "Cl2": "1 As at 2.51 Å and 3 Tl (1 at 3.11, 1 at 3.26 and 1 at 3.30 Å)", "Cl3": "1 As at 2.50 Å and 3 Tl (1 at 3.06, 1 at 3.11 and 1 at 3.18 Å)"}, "shortest_distances_of_other_pairs_Å": {"Tl–Tl": 3.94}, "lowest_mixture_of_other_formulas": [{"formula": "Tl3As2Cl9", "space_group": "P321", "share_of_atoms": 0.7, "formation_energy_eV_per_atom": -1.048, "structure_is_by_analogy": true}, {"formula": "TlCl", "space_group": "Pm-3m", "share_of_atoms": 0.3, "formation_energy_eV_per_atom": -1.214, "structure_is_from": "the Materials Project"}], "energy_above_that_mixture_meV_per_atom": 34}, "structure": {"cell": {"a": 6.837, "b": 8.116, "c": 12.054, "beta": 120.29}, "sites": [["Tl", "2a", 0, 0, 0], ["Tl", "4e", 0.1999, 0.0882, 0.7507], ["As", "2d", 0.5, 0, 0.5], ["Cl", "4e", 0.1524, 0.1524, 0.4617], ["Cl", "4e", 0.2929, 0.7305, 0.4352], ["Cl", "4e", 0.3987, 0.0519, 0.2728]], "relaxed_in": "r²SCAN+rVV10", "before_relaxation": {"source": "a calculated one from the Alexandria database", "space_group": "P2_1/c", "cell": {"a": 7.306, "b": 8.051, "c": 12.88, "beta": 123.23}, "sites": [["Tl", "2a", 0, 0, 0], ["Tl", "4e", 0.2154, 0.0733, 0.7444], ["As", "2d", 0.5, 0, 0.5], ["Cl", "4e", 0.1714, 0.1649, 0.4573], ["Cl", "4e", 0.2777, 0.7343, 0.4355], ["Cl", "4e", 0.3898, 0.0461, 0.279]]}}, "notes_on_the_results": {"notes": ["Through its 6 Cl, Tl1 shares faces with 2 Tl, edges with 2 Tl, and corners with 4 Tl (Tl–Cl–Tl 102 to 120°) and 6 As. Through its 7 Cl, Tl2 shares a face with 1 Tl, edges with 4 Tl and 3 As, and corners with 6 Tl and 1 As. Through its 6 Cl, As shares edges with 6 Tl, and corners with 8 Tl.", "Another structure of this formula, one built by analogy with a form of Tl₃BiCl₆, in space group P4_2/m, lies 31 meV per atom below the crystal. That structure has a formation energy of −1.094 eV per atom and 26.9 Å³ per atom, and is listed with 20 atoms in its primitive cell. On its own mesh of k-points, that structure's gap is 2.6 eV in r²SCAN+rVV10.", "No moments survive from a start with parallel spins.", "The band gap is indirect, from Γ to a point near k = (0.48, 0.47, 0.02). The least direct gap lies at Γ. Here k is in the reciprocal axes of the conventional cell."], "on_the_method": {"known_error": "On compounds with a large volume per atom in our tests, it missed measured formation enthalpies by 0.06 eV per atom and volumes by 1.7% on average. Its competing phases and elements may have used any of our builds. Put on one zero, their energies agreed within 0.13 meV per atom in nine of ten, but about one magnetic run in fifty ended in another state."}}, "run_times": {"relaxation_and_ground_state": ["The learned potential PET-MAD, first guess at the structure, which DFT may not use (20 atoms): 14 s on 4 vCPUs (AMD EPYC).", "Our DFT code, r²SCAN+rVV10 single point (20 atoms, 24 k-points, spin-polarised): 21 s on 16 vCPUs (Intel Xeon).", "Our DFT code, r²SCAN+rVV10 single point (20 atoms, 12 k-points): 10 s on 4 vCPUs (Intel Xeon).", "Our DFT code, r²SCAN+rVV10 relaxation, 2 runs (20 atoms): 11 s (72 k-points, 2 steps) and 16 s (24 k-points, 7 steps) on 16 vCPUs (Intel Xeon).", "Our DFT code, r²SCAN+rVV10 single point with band energies, 4 runs (20 atoms, 24 k-points): from 9 s (bands at 15 k-points) to 24 s (bands at 53 k-points) on 16 vCPUs (Intel Xeon), summing to 67 s.", "Our DFT code, r²SCAN+rVV10+SOC single point with band energies, 2 runs (20 atoms, 12 k-points): 22 s (bands at 13 k-points) and 28 s (with a search for the band edges over many further k-points) on 16 vCPUs (Intel Xeon).", "Together these used 46 vCPU-minutes."]}}